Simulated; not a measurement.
{"formula": "Ti2Pd9Sn", "space_group": "P4/mmm", "property": "Bader charges", "method": {"name": "r²SCAN, with Bader's analysis of the density", "program": "our DFT code", "known_error": "In our tests on over 100 crystals, our DFT code's and VASP's mean charges of an element differed by 0.01 e in the median, and by about 0.3 e at most, in perchlorates, where our DFT code's match a calculation with all the electrons."}, "notes": ["Sites are numbered by element in the order of the structure's list, and are given only where an element's atoms differ by 0.05 e or more.", "A Bader charge is not an oxidation state: in a salt it's usually smaller, and in an alloy it also counts how the atoms share the space.", "Our own script averages the atoms' charges, and gives any maximum of the density on a bond between two like atoms of a non-metal or metalloid to those atoms.", "Electrons between the atoms, as in an electride, count as an atom's unless the density has a maximum there.", "The values leave out spin–orbit coupling."], "structure": {"cell": {"a": 3.928, "c": 11.798}, "sites": [["Ti", "2g", 0, 0, 0.3357], ["Pd", "1c", 0.5, 0.5, 0], ["Pd", "2e", 0, 0.5, 0.5], ["Pd", "2h", 0.5, 0.5, 0.3372], ["Pd", "4i", 0, 0.5, 0.1761], ["Sn", "1a", 0, 0, 0]], "relaxed_in": "r²SCAN", "starting_structure": "a calculated one from the Alexandria database"}, "values": {"mean_charges_e": {"Ti": 1.59, "Pd": -0.45, "Sn": 0.83}, "charges_of_unlike_sites_e": {"Pd1": -0.35, "Pd2": -0.53, "Pd3": -0.49, "Pd4": -0.41}, "mean_basin_volumes_Å3": {"Ti": 9.6, "Pd": 16.4, "Sn": 15.6}}, "ground_state": {"method": "r²SCAN", "program": "our DFT code", "energy_above_hull_meV_per_atom": 0, "magnetic_order": "none"}, "run_times": {"this_property": ["Our DFT code, r²SCAN single point with Bader charges (12 atoms, 486 k-points): 36 s on 4 vCPUs (AMD EPYC)."]}}